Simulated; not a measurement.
{"formula": "Hf3Pt3As4", "space_group": "I-43d", "property": "Bader charges", "method": {"name": "r²SCAN, with Bader's analysis of the density", "program": "our DFT code", "known_error": "In our tests on over 100 crystals, our DFT code's and VASP's mean charges of an element differed by 0.01 e in the median, and by about 0.3 e at most, in perchlorates, where our DFT code's match a calculation with all the electrons."}, "notes": ["A Bader charge is not an oxidation state: in a salt it's usually smaller, and in an alloy it also counts how the atoms share the space.", "Our own script averages the atoms' charges, and gives any maximum of the density on a bond between two like atoms of a non-metal or metalloid to those atoms.", "The values leave out spin–orbit coupling.", "The remaining notes are on the crystal's structure and ground state.", "The gap in r²SCAN is typically 20 to 30% too narrow, by our tests.", "With spin–orbit coupling a gap in r²SCAN is usually too narrow, so it needn't be nearer the real one than the gap without."], "caution": "The crystal's structure or ground state is in some doubt; see the notes after the results.", "values": {"mean_charges_e": {"Hf": 1.92, "Pt": -1.29, "As": -0.47}, "mean_basin_volumes_Å3": {"Hf": 13.5, "Pt": 21.1, "As": 19.7}}, "structure": {"cell": {"a": 9.01}, "sites": [["Hf", "12a", 0.375, 0, 0.25], ["Pt", "12b", 0.875, 0, 0.25], ["As", "16c", 0.0913, 0.0913, 0.0913]], "relaxed_in": "r²SCAN", "starting_structure": "a calculated one from the Open Quantum Materials Database"}, "ground_state": {"method": "r²SCAN", "program": "our DFT code", "energy_above_hull_meV_per_atom": 102, "magnetic_order": "none"}, "notes_on_the_results": {"notes": ["The remaining notes are on the crystal's structure and ground state.", "The ground state's band edges weren't searched for again with spin–orbit coupling, so its gap with that may be too wide."]}, "run_times": {"this_property": ["Our DFT code, r²SCAN single point with Bader charges (20 atoms, 5×5×5 k-mesh): 56 s on 4 vCPUs (Intel Xeon)."]}}